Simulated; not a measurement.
{"formula": "Cs2HgIBr3", "space_group": "P2_1/m", "property": "band gap", "method": {"name": "HSE06, without phonons or spin–orbit coupling, but for the values that name the coupling", "program": "dft", "known_error": "In our tests on 150 semiconductors to which it gave 1 to 4 eV, HSE06 missed the measured gap by 0.3 eV on average, and was up to about 1 eV too narrow in ionic ones."}, "notes": ["The change that spin–orbit coupling makes to the gap is from HSE06 made self-consistent with it.", "In our tests on 16 gaps under 4 eV, HSE06 with the coupling was 0.2 eV narrower than measured on average, and it can be 1 eV narrower in an ionic crystal."], "structure": {"cell": {"a": 7.416, "b": 7.807, "c": 10.642, "beta": 111.93}, "sites": [["Cs", "2e", 0.1943, 0.25, 0.0352], ["Cs", "2e", 0.253, 0.25, 0.5822], ["Hg", "2e", 0.7917, 0.25, 0.205], ["I", "2e", 0.6026, 0.25, 0.3825], ["Br", "2e", 0.624, 0.25, 0.9382], ["Br", "4f", -0.0445, 0.0097, 0.7309]], "relaxed_in": "r²SCAN+rVV10", "starting_structure": "a calculated one, made by putting other elements into a structure from the Materials Project or the Crystallography Open Database and relaxing it with the learned potential PET-OMat"}, "values": {"band_gap_eV": 3.35, "gap_type": "direct", "valence_top_at": "Γ", "conduction_bottom_at": "Γ", "least_direct_gap_eV": 3.35, "band_gap_with_spin_orbit_eV": 3.13, "least_direct_gap_with_spin_orbit_eV": 3.13}, "ground_state": {"method": "r²SCAN+rVV10", "program": "dft", "energy_above_hull_meV_per_atom": 6, "band_gap_eV": 2.64, "band_gap_with_spin_orbit_eV": 2.45, "magnetic_order": "none"}, "run_times": {"this_property": ["HSE06 single point with band energies (14 atoms, 3×3×3 k-mesh, bands at 7 k-points): 62 s on 32 vCPUs (Intel Xeon).", "HSE06 single point (14 atoms, 12 k-points): 18 s on 16 vCPUs (Intel Xeon).", "HSE06+SOC single point (14 atoms, 12 k-points): 2.6 min on 16 vCPUs (Intel Xeon).", "Together these used 80 vCPU-minutes."]}}